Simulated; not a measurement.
{"formula": "PbZrO3", "space_group": "Pbam", "property": "a dopant's or impurity's charge states, levels and formation energy", "of": {"defect": "Ca on Zr's site"}, "series": ["Guests on Zr's site in PbZrO3 (Pbam)", "Ca on Zr's site in different crystals"], "results": {"r²SCAN": {"method": {"name": "r²SCAN supercell at one k-point, searched from several starting structures in PBEsol, corrected for its size, and set against HSE06's band edges, with the energies of the states that are stable or nearly so from a larger supercell of 160 atoms", "program": "VASP 6.6.1 for the supercells and the alignment of the band edges, and our DFT code for the host's permittivities, gap in HSE06 and competing phases, with our own scripts for the search, the relaxations and the size correction", "known_error": "As it's run here, against 16 measured levels of s and p elements on a site (12 in Si or Ge), this method was 0.09 eV off on average, or 7% of the gap (34% at worst), where guessing mid-gap is 31% off. That passed our mark. It gave no value for 2 more. The tests of the method as it's run here weren't blind: the calculation, and our rules for which values count, were refined after results on those cases had been seen, though nothing was fitted to them. Localised holes have come out as much as 0.8 eV too deep, which for Zn in Ga₂O₃ was 108% of the measured depth. Formation energies were checked only for 8 interstitial 3d metals in Si, and were 0.43 eV (16%) from measured ones on average, and mostly too low.", "formation_energies": "They are VASP's, all lowered by 0.11 eV, which is our DFT code's difference from it on single points at a charge of −2, each with its own elements. That is because VASP's PAW files here are lighter."}, "values": {"host_band_gap_in_HSE06_eV": 3.85, "stable_charges": null, "transition_levels": [{"charges": "-1/-2", "above_valence_band_eV": null, "below_conduction_band_eV": null}], "formation_energy_with_fermi_level_at_valence_band_top_eV": {"-1": null, "-2": 3.65}, "formation_energy_with_fermi_level_in_mid_gap_eV": -0.2, "growth_for_these_energies": {"favours_the_defect": "most", "chemical_potentials_from_elements_at_0_K_eV": {"Ca": -5.67, "Zr": -9.04}, "in_equilibrium_with": ["the phases into which the crystal would decompose, in its place", "O₂ gas at 1000 K and 1 bar", "solid Ca₂Zr₇O₁₆ (structure by analogy)", "solid ZrO₂ from the Materials Project"]}, "unpaired_electrons": {"-1": 1, "-2": 0}}, "bader_charges": {"method": "Bader's partition of r²SCAN's density in our DFT code, on VASP's structures and spins, in units of e. They are usually much smaller than formal charges.", "by_the_cell's_charge": {"0": {"guest": 1.58, "atom_that_it_replaces": 2.67, "nearest_neighbours": [{"element": "O", "count": 6, "mean_charge": -1.3, "in_the_perfect_crystal": -1.35}]}, "−2": {"guest": 1.56, "atom_that_it_replaces": 2.67, "nearest_neighbours": [{"element": "O", "count": 6, "mean_charge": -1.34, "in_the_perfect_crystal": -1.35}]}}}, "second_code": {"method": "Our DFT code repeated the stable states in r²SCAN as single points on VASP's structures and spins, with its own PAW files and its own energies of the elements. It then searched each for a lower electronic state, with the spin free and the atoms held. The structures, the band edges, any change in a larger supercell and any hydrogen-like estimate are taken from the first calculation, so those aren't checked.", "formation_energy_from_the_elements_in_mid_gap": {"VASP_eV": 3.28, "dft_eV": 3.17, "difference_as_percent": -3.3}, "search_by_charge": {"0": "It found no state more than 0.05 eV lower.", "−2": "It found no state more than 0.05 eV lower."}}}, "HSE06": {"method": {"name": "HSE06 supercell at one k-point, with the atoms relaxed from where r²SCAN left them after a search in PBEsol, and also from where the other hybrid did, and corrected for its size, with r²SCAN's changes of energy in a larger supercell of 160 atoms", "program": "Our DFT code, after the semilocal runs in VASP 6.6.1, with our own scripts for the search, the relaxations and the size correction", "known_error": "As it's run here, against 18 measured levels of s and p elements on a site (13 in Si or Ge), this method was 0.08 eV off on average, or 9% of the gap (36% at worst), and mostly too high, where guessing mid-gap is 32% off. That passed our mark. The tests of the method as it's run here weren't blind: the calculation, and our rules for which values count, were refined after results on those cases had been seen, though nothing was fitted to them. It usually binds a localised hole less deeply than the study in r²SCAN does."}, "values": {"host_band_gap_eV": 3.93, "stable_charges": [0, -2], "further_charges_may_be_stable": true, "transition_levels": [{"charges": "0/-2", "above_valence_band_eV": 0.68, "below_conduction_band_eV": 3.25}]}}, "DD-RSH-CAM": {"method": {"name": "DD-RSH-CAM supercell at one k-point, with the atoms relaxed from where r²SCAN left them after a search in PBEsol, and also from where the other hybrid did, and corrected for its size, with r²SCAN's changes of energy in a larger supercell of 160 atoms", "program": "Our DFT code, after the semilocal runs in VASP 6.6.1, with our own scripts for the search, the relaxations and the size correction", "known_error": "As it's run here, against 16 measured levels of s and p elements on a site (13 in Si or Ge), this method was 0.10 eV off on average, or 10% of the gap (42% at worst), and mostly too high, where guessing mid-gap is 31% off. That passed our mark. It gave no value for 2 more. The tests of the method as it's run here weren't blind: the calculation, and our rules for which values count, were refined after results on those cases had been seen, though nothing was fitted to them. Localised holes have come out over 1 eV too deep, which for Li in MgO is over 150% of the measured depth."}, "values": {"host_band_gap_eV": 4.42, "stable_charges": [0, -2], "further_charges_may_be_stable": true, "transition_levels": [{"charges": "0/-2", "above_valence_band_eV": 0.96, "below_conduction_band_eV": 3.46}]}}}, "formation_energy_from_the_elements_in_mid_gap": {"about": "The guest comes from its element at 0 K, and any atom that it replaces returns to its own, so no compound limits their chemical potentials. The Fermi level is in the middle of HSE06's gap, and each method has its own lowest charge there. The elements have r²SCAN's structures and magnetic orders in each method, but for weak moments and moves worth under 0.05 eV, and any change that r²SCAN found in a larger supercell is added in each. Unless it's noted otherwise, the r²SCAN and rev-vdW-DF2 values are VASP's, shifted by our DFT code's difference from it on single points in r²SCAN. The HSE06 value comes from the same code and supercells as its levels, with no dispersion forces. The rev-vdW-DF2 value comes from single points in VASP on r²SCAN's structures and spins, at each charge within 0.5 eV of the lowest in r²SCAN. HSE06's and rev-vdW-DF2's formation energies haven't been checked against measurements. HSE06's value rests on elemental Zr, and a hybrid is poorly suited to a metal with partly filled d bands.", "r²SCAN": {"program": "VASP, shifted towards our DFT code", "charge": -2, "energy_eV": 3.17}, "HSE06": {"program": "our DFT code", "charge": -2, "energy_eV": 3.27, "by_charge_with_fermi_level_at_valence_band_top_eV": {"0": 5.85, "−2": 7.2}}, "rev-vdW-DF2": {"program": "VASP, shifted towards our DFT code", "charge": -2, "energy_eV": 2.76}, "agreement": {"on_the_sign": "they agree", "spread_eV": 0.51, "spread_as_percent_of_the_mean_size": 17}}, "explaining_quantities": {"about": "These are for the first supercell, and the charges that came out stable, except those whose energy is only an estimate. Each functional relaxes from the last one's structure, and stops once it's predicted to gain under 8 meV more (16 in r²SCAN, after its first step), so distances may be a few hundredths of an Å off its own minimum, or still the last one's. One k-point can split bonds that should be equal, by as much as 6% for a soft centre in a narrow gap, and so a splitting of that size doesn't show a real distortion. A guest's move off its site may be false too. Orbitals are Kohn–Sham ones at the supercell's one k-point, which misses the band edges, and count from that functional's own valence-band top with no correction for the cell's charge, so they aren't transition levels. The nearest atoms needn't all be bonded.", "host_band_edges_on_r²SCAN's_structure_with_the_mean_potentials_aligned": {"r²SCAN": {"valence_band_top_eV": 0.0, "conduction_band_bottom_eV": 3.27}, "HSE06": {"valence_band_top_eV": -0.44, "conduction_band_bottom_eV": 3.41}}, "host_static_permittivity_in_r²SCAN_principal_values": [45.6, 101.4, 156.6], "r²SCAN": {"moments_and_shares": "within VASP's atomic spheres", "nearest_atoms_of_the_replaced_atom_Å": {"O": [2.05, 2.06, 2.1, 2.11, 2.16, 2.21]}, "by_charge": {"0": {"is_settled": false, "nearest_atoms_Å": {"O": [2.28, 2.28, 2.34, 2.35, 2.4]}, "guest_off_its_site_Å": 0.11, "largest_move_of_a_host_atom_Å": 0.86, "the_cell's_moment_μB": 0, "highest_filled_orbital": {"eV": -0.07, "percent_on_the_guest": 0}, "lowest_empty_orbital": {"eV": 1.51, "percent_on_the_guest": 0}}, "-2": {"is_settled": false, "nearest_atoms_Å": {"O": [2.23, 2.26, 2.3, 2.32, 2.35]}, "guest_off_its_site_Å": 0.07, "largest_move_of_a_host_atom_Å": 0.38, "the_cell's_moment_μB": 0, "highest_filled_orbital": {"eV": -0.14, "percent_on_the_guest": 0}, "lowest_empty_orbital": {"eV": 3.87, "percent_on_the_guest": 0}}}}, "HSE06": {"moments_and_shares": "Hirshfeld's and Voronoi's, in our DFT code", "nearest_atoms_of_the_replaced_atom_Å": {"O": [2.03, 2.05, 2.09, 2.11, 2.16, 2.22]}, "by_charge": {"0": {"nearest_atoms_Å": {"O": [2.27, 2.27, 2.34, 2.35, 2.42]}, "guest_off_its_site_Å": 0.12, "largest_move_of_a_host_atom_Å": 0.9, "the_cell's_moment_μB": 0, "highest_filled_orbital": {"eV": -0.14, "percent_on_the_guest": 0}, "lowest_empty_orbital": {"eV": 2.37, "percent_on_the_guest": 0}}, "-2": {"nearest_atoms_Å": {"O": [2.23, 2.23, 2.26, 2.3, 2.33, 2.37]}, "guest_off_its_site_Å": 0.07, "largest_move_of_a_host_atom_Å": 0.37, "the_cell's_moment_μB": 0, "highest_filled_orbital": {"eV": -0.21, "percent_on_the_guest": 0}, "lowest_empty_orbital": {"eV": 4.55, "percent_on_the_guest": 0}}}}, "DD-RSH-CAM": {"moments_and_shares": "Hirshfeld's and Voronoi's, in our DFT code", "nearest_atoms_of_the_replaced_atom_Å": {"O": [2.01, 2.05, 2.09, 2.1, 2.13]}, "by_charge": {"0": {"nearest_atoms_Å": {"O": [2.26, 2.26, 2.27, 2.34, 2.34, 2.47]}, "guest_off_its_site_Å": 0.13, "largest_move_of_a_host_atom_Å": 0.96, "the_cell's_moment_μB": 0, "highest_filled_orbital": {"eV": -0.22, "percent_on_the_guest": 0}, "lowest_empty_orbital": {"eV": 3.16, "percent_on_the_guest": 1}}, "-2": {"nearest_atoms_Å": {"O": [2.22, 2.23, 2.24, 2.31, 2.34, 2.39]}, "guest_off_its_site_Å": 0.09, "largest_move_of_a_host_atom_Å": 0.43, "the_cell's_moment_μB": 0, "highest_filled_orbital": {"eV": -0.29, "percent_on_the_guest": 0}, "lowest_empty_orbital": {"eV": 5.06, "percent_on_the_guest": 1}}}}}, "structure": {"host": {"relaxed_in": "r²SCAN", "relaxed_by": "our DFT code", "cell": {"a": 5.916, "b": 11.826, "c": 8.22}, "sites": [["Pb", "4g", 0.2027, 0.1301, 0], ["Pb", "4h", 0.1936, 0.1242, 0.5], ["Zr", "8i", 0.2397, 0.3762, 0.2504], ["O", "4e", 0, 0, 0.2963], ["O", "4f", 0, 0.5, 0.2687], ["O", "4g", 0.1987, 0.9032, 0], ["O", "4h", 0.2235, 0.8446, 0.5], ["O", "8i", 0.0328, 0.2382, 0.2205]], "starting_structure": "a measured one from the Crystallography Open Database"}, "defect_in_r²SCAN": {"supercell_vectors_Å": [[-5.916, 0.0, 8.22], [5.916, 0.0, 8.22], [0.0, 11.826, 0.0]], "the_16_nearest_atoms_from_the_guest_by_charge_Å": {"0, not settled": [["O", -1.13, -1.93, -0.19], ["O", 0.46, 0.34, -2.2], ["O", 0.41, -0.52, 2.18], ["O", 1.75, 1.48, 0.46], ["O", -1.03, 2.0, 0.66], ["O", 1.91, -1.43, -0.2], ["Pb", 2.72, -0.22, 1.89], ["Pb", 0.64, 2.91, 1.73], ["Pb", 2.75, -0.15, -2.08], ["Pb", -0.14, -2.93, 1.91], ["Pb", -0.13, -2.93, -2.07], ["Pb", 0.38, 2.9, -2.11], ["Pb", -3.06, -0.17, -2.04], ["Pb", -3.14, -0.03, 2.19], ["Zr", -2.77, 2.94, 0.01], ["Zr", 0.04, -0.04, 4.09]], "-2, not settled": [["O", -1.16, -1.91, -0.11], ["O", -1.41, 1.68, 0.51], ["O", 0.49, 0.47, -2.16], ["O", 0.34, -0.48, 2.23], ["O", 1.64, 1.56, 0.51], ["O", 1.92, -1.34, -0.19], ["Pb", 2.64, -0.04, 1.95], ["Pb", 2.74, -0.08, -2.01], ["Pb", 0.26, 2.81, 1.95], ["Pb", -0.22, -2.88, 1.91], ["Pb", -0.18, -2.94, -2.0], ["Pb", 0.34, 2.93, -2.0], ["Pb", -3.13, 0.09, 2.04], ["Pb", -3.15, -0.08, -2.04], ["Zr", 0.04, -0.01, -4.09], ["Zr", -2.84, 2.97, 0.06]]}}}, "notes": {"on all the methods": ["The perfect crystal gains by a distortion that a defect or a carrier set off in another calculation, so it is probably unstable at 0 K. These numbers count from the undistorted form, and a state whose cell has taken up that distortion comes out too low.", "Charges from 0 to −2 were calculated, in a supercell of 80 atoms whose images lie 10.1 Å apart. There, at one mean-value k-point, away from Γ, VASP relaxed 56 defect structures with PBEsol, and then, with r²SCAN, the best at each charge that the defect held. A relaxation stops, often at its first step in the second functional, once it is predicted to gain under 4 meV more in the first or 8 meV in the second (16 after its first step), and that gain is counted. One that runs out of steps may have up to 50 meV left. The size correction (after Kumagai and Oba) uses a static permittivity of 46 to 157 by axis. Of the structures in PBEsol, 28 began from random distortions, at charges of 0, −1 and −2, and ten of these came to no usable end. Where PBEsol left other forms near the best there, the lowest few were relaxed in r²SCAN too. That stage found no clearly lower state that is counted.", "No run was made at a positive charge, since the search stops where PBEsol shows no level of the defect's own for more holes, so such a state isn't ruled out.", "This Ca has no valence electron left to give once the defect's charge is −2, so at 0 the further holes are on the host's atoms.", "Only the nearest neighbours are listed, so longer bonds may be left out.", "Every value leaves out spin–orbit coupling, which in r²SCAN narrows the host's gap by 0.29 eV (9%).", "The host was relaxed with its symmetry kept. On a coarser k-mesh that both codes took, VASP's gap with the supercell's PAW files differs from our DFT code's in HSE06 by +0.016 eV (+0.4%), and in DD-RSH-CAM by +0.048 eV (+1.1%). The conduction-band bottom is set by our DFT code's gap, so depths below it from VASP's cells would change by as much against VASP's own.", "DD-RSH-CAM's share of exact exchange comes from the electronic permittivity in r²SCAN, and wasn't made self-consistent. Fitted to the screening in the random-phase approximation on r²SCAN's bands, its inverse range is 1.36 Å⁻¹.", "The search can still miss a lower structure. In 91 settled defects of a random sample, twelve further random starting structures at each charge that they held lowered the least energy at some Fermi level by over 0.1 eV in 11, in r²SCAN's first supercell. The median of those falls was 0.4 eV (17% of the gap), and the largest 1.9 eV. Counting unstable charges too, 27 of 424 states fell by over 0.1 eV. This record's values include no such further random structures.", "To scale any error here, 0.1 eV is 2.6% of this crystal's gap in HSE06. The tests and other runs of ours that the methods' notes cite mostly used earlier builds of the programs."], "on r²SCAN": ["Aligned by the mean electrostatic potential, HSE06's valence-band top lies 0.45 eV below r²SCAN's, and its conduction-band bottom 0.14 eV above r²SCAN's, whose gap is 3.27 eV with the supercell's settings. Unless it is said below, a deep level stays put while those edges move, so its depth changes by that edge's shift.", "With r²SCAN, VASP also relaxed the states that are stable or nearly so in a larger supercell, of 160 atoms whose images lie 14.4 Å apart, and corrected them likewise. That changed their energies by −0.06 eV at 0, −0.04 eV at −1 with the hole trapped, −0.08 eV at −1 with the hole trapped in another way and −0.08 eV at −2. One more state was run in that cell, but at a charge of −1, a carrier that was held in the first cell didn't stay localised there by our test, which can be too strict, so its energy is less sure. The results include those changes, while the structures and the relaxation that follows a capture are the first cell's. Any other charge takes the change of the nearest one that was repeated without a trapped carrier. Counting from the valence-band top, the first cell alone gave (0/−2) at 0.72 eV. Not all of that is settled.", "It isn't clear whether one of its orbitals shifts with a band edge from r²SCAN to HSE06, which leaves its donor level and its acceptor level unsettled.", "At a charge of −2, it has 6 O at 2.23 to 2.35 Å, where Zr had 6 O at 2.04 to 2.21 Å.", "These energies put the crystal 34 meV per atom above its competing phases of other formulas, so it is taken as level with them, which narrows the chemical potentials' range or fixes them.", "The following capture's numbers are only for information, and aren't settled, since the energy of one of its two charges isn't. At a charge of −1 the defect can capture an electron from the conduction-band bottom, which frees 3.39 eV. The atoms then move, by 3.6 amu^½ Å in mass-weighted distance, and give 0.96 eV to phonons, so the emission peaks at 2.44 eV. Of that relaxation, 0.31 eV is the correction for the cell's size, mostly for the ions' polarisation beyond it. The motion and its forces are only those within the cell. By the forces that set off that motion, the phonons' mean energy is 51 meV, and so the Huang–Rhys factor is 19. That makes the band 0.52 eV wide at half its height in the cold, and 0.60 eV at 300 K. The two states' parabolas cross 1.6 eV up, which is the classical barrier to capture without light. Any error in HSE06's gap passes into these energies. This capture is at the level (−1/−2), 0.46 eV above the valence-band top and 3.39 eV below the conduction-band bottom. That isn't among the levels above, since the state at a charge of −1 misses being stable by 0.25 eV where it comes nearest. In that state the hole traps itself. 31% of its orbital is on one Pb, with 45% in all on three O nearby. The Pb's 4 bonds to O, of 2.36 to 2.61 Å, shorten by between 0.12 and 0.15 Å.", "The charge −1 misses being stable by 0.25 eV. But its hole is taken to move with the valence-band top from r²SCAN to HSE06, which adds 0.45 eV, while those at 0 aren't, with much the same bonds to the guest. So it may be stable, and its energy and levels aren't settled. Whether a charge more positive than −1 is stable isn't known, since that turns on an energy that this method can't give.", "These numbers aren't settled, and are only for information. The charges that came out stable are 0 and −2. With the Fermi level at the valence-band top, the formation energy came out at 2.23 eV at a charge of 0 and 3.19 eV at −1. A localised carrier's energy is from an orbital of the distorted cell without it, and moves with its band edge from r²SCAN to HSE06. Counted from the valence-band top, the runs put the level (0/−2) at 0.71 eV.", "O₂ is taken as no richer than at 1000 K and 1 bar, and all else is at 0 K. With the Fermi level less than 2.03 eV below the conduction-band bottom its energy is below zero, so it would form until it had pushed the Fermi level back.", "In such a compound of Pb, HSE06's gap may be too wide as well as too narrow, and the levels' depths err with it. The edges' error also passes into the formation energies of charged states, and of those with a shallow or localised carrier.", "The chemical potentials rest on energies at 0 K in r²SCAN, by our DFT code, of the elements, the host and any competing phases, each relaxed within its symmetry and searched for lower magnetic states in small cells. Those phases were picked from lists of known and predicted crystals by earlier calculations and learned potentials' estimates, so one may have been missed. Unmeasured cells that seem to be only the host with a little of the guest weren't counted.", "The potentials depend on a compound of which our lists have no measured structure. If it isn't really so stable, the defect would usually cost less.", "Between the charges 0 and −2 this Ca's Bader charge changes by only 0.02 e, so the carriers that make that difference probably lie mostly on the host's atoms."], "on HSE06": ["Our DFT code then relaxed the perfect cell and six of the defect's structures in HSE06, on the same lattice. The perfect cell's atoms moved by up to 0.05 Å, which gained 0.08 eV, and the defect's structures were given the same moves beforehand. The valence-band top and the gap of 3.92 eV are HSE06's by our DFT code for the crystal's own cell, whose atoms were relaxed likewise, but on a k-mesh and with its symmetry kept. That widened the gap by 0.07 eV.", "At each structure's end our DFT code searched for a lower electronic state, with the net spin free. The atoms were held in that search, so it can miss a state that is lower only once they have moved. For the states that count it found none more than 0.03 eV lower.", "At a charge of −1 the defect was also relaxed from the structure and spin that it has in DD-RSH-CAM, which gave no clearly lower state that it holds tightly. At a charge of −2 the defect was also relaxed from the structure and spin that it has in DD-RSH-CAM, which gave no clearly lower state that it holds tightly.", "With r²SCAN, VASP also relaxed the states that are stable or nearly so in a larger supercell, of 160 atoms whose images lie 14.4 Å apart, and corrected them likewise. That changed their energies by −0.06 eV at 0, −0.08 eV at −1 and −0.08 eV at −2. One more state was run in that cell, but at a charge of −1, a carrier that was held in the first cell didn't stay localised there by our test, which can be too strict, so its energy is less sure. HSE06 wasn't run in that cell, and its energies at those charges are given the same changes. Any other charge takes the change of the nearest one that was repeated without a trapped carrier. Where its own hole is spread and not trapped, that state takes the change of the one without it.", "As the Fermi level rises through the gap, the defect's charge goes from 0 to −2. (0/−2) lies 0.68 eV above the valence-band top and 3.25 eV below the conduction-band bottom. It takes more than one electron at once (negative U), and there the charge −1 lies 0.38 eV higher. No positive state was found to be stable in the gap.", "Counting from the valence-band top, the study from r²SCAN's energies, in HSE06's gap of 3.85 eV on r²SCAN's structure, has (0/−2) at 0.71 eV. Not all of that study's levels are settled.", "At a charge of −2, it has 6 O at 2.23 to 2.37 Å, where Zr had 6 O at 2.03 to 2.23 Å.", "The defect's own relaxation in HSE06 gained 0.05 eV at 0, 0.10 eV at −1 and 0.03 eV at −2.", "The following capture's numbers are only for information, and aren't settled, since one of its two states isn't counted as stable. At a charge of 0 the defect can capture an electron from the conduction-band bottom, which frees 2.87 eV. The atoms then move, by 13.2 amu^½ Å in mass-weighted distance, and give 1.46 eV to phonons, so the emission peaks at 1.41 eV. Of that relaxation, 0.22 eV is the correction for the cell's size, mostly for the ions' polarisation beyond it. The motion and its forces are only those within the cell. By the forces that set off that motion, the phonons' mean energy is 53 meV, and so the Huang–Rhys factor is 28. That makes the band 0.65 eV wide at half its height in the cold, and 0.75 eV at 300 K. The two states' parabolas cross 0.34 eV up, which is the classical barrier to capture without light. Any error in HSE06's gap passes into these energies. This capture is at the level (0/−1), 1.05 eV above the valence-band top and 2.87 eV below the conduction-band bottom. That isn't among the levels above, since the state at a charge of −1 misses being stable by 0.38 eV where it comes nearest. In that state, with one unpaired electron and 83% of the atoms' spin on three O and one Pb, it has 6 O at 2.26 to 2.37 Å, where Zr had 6 O at 2.03 to 2.23 Å.", "In such a compound of Pb, HSE06's gap may be too wide as well as too narrow, and the levels' depths err with it."], "on DD-RSH-CAM": ["Our DFT code then relaxed the perfect cell and five of the defect's structures in DD-RSH-CAM, on the same lattice. The perfect cell's atoms moved by up to 0.17 Å, which gained 0.35 eV, and the defect's structures were given the same moves beforehand. The valence-band top and the gap of 4.42 eV are DD-RSH-CAM's by our DFT code for the crystal's own cell, whose atoms were relaxed likewise, but on a k-mesh and with its symmetry kept. That widened the gap by 0.08 eV. DD-RSH-CAM's share of exact exchange falls from 100% at short range to 18% at long range, which is the inverse of the crystal's electronic permittivity, and is half way between at 0.4 Å. Where a band edge is made of d levels whose shell isn't full, DD-RSH-CAM's gap can be far too wide: by 1 to 3 eV in the monoxides from MnO to NiO (Liu et al., 2020, J. Phys.: Condens. Matter 32, 015502). In our tests it is 0.7 eV too wide in TiO₂, whose shell is empty, and in LiCoO₂, whose cobalt has no moment, it is 6.5 eV where HSE06 gives 4.2.", "At each structure's end our DFT code searched for a lower electronic state, with the net spin free. The atoms were held in that search, so it can miss a state that is lower only once they have moved. For the states that count it found none more than 0.03 eV lower.", "At a charge of −2 the defect was also relaxed from the structure and spin that it has in HSE06, which gave no clearly lower state that it holds tightly.", "With r²SCAN, VASP also relaxed the states that are stable or nearly so in a larger supercell, of 160 atoms whose images lie 14.4 Å apart, and corrected them likewise. That changed their energies by −0.06 eV at 0, −0.08 eV at −1 and −0.08 eV at −2. One more state was run in that cell, but at a charge of −1, a carrier that was held in the first cell didn't stay localised there by our test, which can be too strict, so its energy is less sure. DD-RSH-CAM wasn't run in that cell, and its energies at those charges are given the same changes. Any other charge takes the change of the nearest one that was repeated without a trapped carrier. Where its own hole is spread and not trapped, that state takes the change of the one without it.", "As the Fermi level rises through the gap, the defect's charge goes from 0 to −2. (0/−2) lies 0.96 eV above the valence-band top and 3.46 eV below the conduction-band bottom. It takes more than one electron at once (negative U), and there the charge −1 lies 0.41 eV higher. No positive state was found to be stable in the gap.", "Counting from the valence-band top, the study from r²SCAN's energies, in HSE06's gap of 3.9 eV, has (0/−2) at 0.71 eV. That puts (0/−2) 3.14 eV below HSE06's conduction-band bottom. Not all of that study's levels are settled.", "At a charge of −2, it has 6 O at 2.22 to 2.39 Å, where Zr had 6 O at 2.01 to 2.26 Å. At a charge of 0, it has 6 O at 2.26 to 2.47 Å, where Zr had 6 O at 2.01 to 2.26 Å, and one O atom has moved 1.0 Å off its site.", "The defect's own relaxation in DD-RSH-CAM gained 0.28 eV at 0, 0.21 eV at −1 and 0.18 eV at −2.", "The following capture's numbers are only for information, and aren't settled, since one of its two states isn't counted as stable. At a charge of 0 the defect can capture an electron from the conduction-band bottom, which frees 3.06 eV. The atoms then move, by 11.3 amu^½ Å in mass-weighted distance, and give 1.68 eV to phonons, so the emission peaks at 1.37 eV. Of that relaxation, 0.25 eV is the correction for the cell's size, mostly for the ions' polarisation beyond it. The motion and its forces are only those within the cell. By the forces that set off that motion, the phonons' mean energy is 54 meV, and so the Huang–Rhys factor is 31. That makes the band 0.71 eV wide at half its height in the cold, and 0.81 eV at 300 K. The two states' parabolas cross 0.28 eV up, which is the classical barrier to capture without light. Any error in DD-RSH-CAM's gap passes into these energies. This capture is at the level (0/−1), 1.37 eV above the valence-band top and 3.06 eV below the conduction-band bottom. That isn't among the levels above, since the state at a charge of −1 misses being stable by 0.41 eV where it comes nearest. In that state, with one unpaired electron and 77% of the atoms' spin on one Pb and two O, it has 6 O at 2.21 to 2.39 Å, where Zr had 6 O at 2.01 to 2.26 Å."]}, "run_times": ["HSE06 single point, with a search for lower states, in our DFT code (80 atoms): 17 s on one H100.", "HSE06 relaxation, with a search for lower states, in our DFT code (80 atoms): 17 s on one H200.", "HSE06 band edges of the host in our DFT code (40 atoms): 43 s on 16 vCPUs (AMD EPYC).", "HSE06 relaxation of the host's own cell in our DFT code (40 atoms): 519 s on 8 vCPUs (Intel Xeon).", "HSE06 band edges of the host in our DFT code (40 atoms): 272 s on 8 vCPUs (Intel Xeon).", "HSE06 relaxation, with a search for lower states, in our DFT code, 7 runs (80 atoms): 674 to 2,266 s each on 8 vCPUs (AMD EPYC, Intel Xeon).", "DD-RSH-CAM single point, with a search for lower states, in our DFT code, 2 runs (80 atoms): 607 to 790 s each on 8 vCPUs (AMD EPYC).", "DD-RSH-CAM relaxation, with a search for lower states, in our DFT code, 7 runs (80 atoms): 965 to 5,113 s each on 8 vCPUs (AMD EPYC, Intel Xeon).", "DD-RSH-CAM band edges of the host in our DFT code (40 atoms): 105 s on 16 vCPUs (AMD EPYC).", "DD-RSH-CAM relaxation of the host's own cell in our DFT code (40 atoms): 431 s on 8 vCPUs (AMD EPYC).", "DD-RSH-CAM band edges of the host in our DFT code (40 atoms): 444 s on 8 vCPUs (Intel Xeon).", "HSE06 single point, with a search for lower states, in our DFT code (80 atoms): 933 s on 8 vCPUs (Intel Xeon).", "HSE06 single point of a reference in our DFT code, 2 runs (1 to 2 atoms): 13 to 41 s each on 8 vCPUs (AMD EPYC).", "r²SCAN single point, with a search for lower states, in our DFT code, 3 runs (80 atoms): 57 to 80 s each on 8 vCPUs (AMD EPYC, Intel Xeon).", "r²SCAN single point of a reference in our DFT code, 2 runs (1 to 2 atoms): 3 to 8 s each on 8 vCPUs (AMD EPYC)."]}